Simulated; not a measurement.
{"film": "amorphous Sc₂O₃", "guest": "Sn", "method": "Plane-wave PAW DFT in our DFT code, at Γ, in fixed periodic cells with one added atom of the guest. Many starts were proposed by a learned potential, and r²SCAN found every structure here, with a cutoff of 330 eV, coarse grids and a held total spin. Energies are single points at those structures, with a free spin and the program's search for lower electronic states, in r²SCAN, r²SCAN+rVV10 and PBEsol at 570 eV, and in HSE06 and DD-PBE0 at 510 eV. (The cutoffs are smooth, and the program's warnings quote their upper ends, 10% higher.) Another method may prefer another site, spin or path than r²SCAN's. DD-PBE0 is PBE0 with 1/ε∞ of exact exchange, here 0.23. A full shell with a wide gap was tested for a magnetic state only in r²SCAN. There is no spin–orbit coupling, and no thermal or zero-point term. A cell's highest filled and lowest empty Kohn–Sham levels are given where they lie at the guest, shifted for its images, which can put them outside the gap.", "cells": "The film is modelled by 6 periodic cells, with no surface, which were chosen from 11 for a low energy and a wide gap. First the learned potential PET-MAD-S 1.6 quenched them from the melt at a median rate of about 300 K/ps, with springs to keep hot anions from pairing. r²SCAN, in an earlier build of our DFT code, then aged each by keeping whichever of over 100 local disturbances lowered it, and r²SCAN+rVV10 relaxed it to zero stress. This record uses 1 of them. Cell 1 is left out, as its film partly crystallised during the searches.", "check_against_measurements": "We found no measured energy of solution or charge level to check these against. Ten ions' bonds in silica, two silicate glasses and As₂Se₃ were a mean of 3.7% from those in X-ray absorption, and mostly too long, which missed our mark of 3%. The measured ions have compensating charges nearby, which these lack, and six are in a glass of another composition.", "known_errors": "Cells scatter by a median 0.14 eV, and in 10 trials another seed's first search moved the stablest energy by a mean of 0.15 eV (each about 6% of a typical one), and at worst by 0.65 eV. In cells four times as large, 9 energies at charge +1 moved by a mean of 0.02 eV (about 1%), 16 at +2 by 0.10 eV (2%), and 10 at higher charges by 0.25 eV (5%), and at worst by 0.53 eV. About a tenth of charged sites have a potential that is centred away from the guest, and can be further off. VASP's r²SCAN, at the same structures, differed from 21 energies of solution by a mean of 0.04 eV (1.5%). A search twice as hard found a site over 0.1 eV lower for 16 of 81 charges, and ended that much higher for 3. Real films have rarer and deeper sites, and other defects, than a few small cells do, and their density may differ.", "film_alone": {"atoms_in_a_cell": {"O": 63, "Sc": 42}, "density_g_per_cm3": 3.86, "r²SCAN_permittivity_at_Γ_as_a_median_of_three_cells": {"static": 20.17, "optical": 4.29}, "gap_at_Γ_eV": {"r²SCAN": 4.41, "r²SCAN+rVV10": 4.39, "PBEsol": 3.89, "HSE06": 5.64, "DD-PBE0": 6.2}}, "definitions": "An energy of solution is that of moving one atom from its own crystal (white (β) Sn, relaxed in each semilocal method on a dense mesh), or from the vacuum, to the lowest site found in a cell. Any electrons go to or from the middle of that method's gap. A real contact sets another Fermi level, and each eV higher adds the charge × 1 eV, so a negative energy needn't mean that the metal dissolves. A charge is the whole cell's, and needn't be the guest's oxidation state. Its images are corrected by Kumagai and Oba's scheme. Charges from 0 to +4 were tried. A learned potential relaxed over 100 starts in a cell, in its voids and its bonds, and at each charge r²SCAN relaxed the lowest few and some others. In cell 2 r²SCAN also started from low sites found there for Au, Ru and Rh. The guest replaces no atom, so a slow reaction with the film could end lower. A charge has values only if r²SCAN leaves no loose electron, hole or spin in the film in at least half of the cells, though the film's own bonds may take up or give a pair of electrons. A level under 0 or over the gap lies in a band. Two of the film's atoms count as bonded up to 0.33 Å over their covalent radii's sum, unless both are Si, Ge, B or P and they share two or more N, O or C neighbours. A bond is listed as broken or made only if their distance also changes by over 0.5 Å, and a metal's contacts with metals, Si or Ge aren't listed.", "stablest_charge_at_mid-gap": {"r²SCAN": "+2", "r²SCAN+rVV10": "+2", "PBEsol": "+2", "HSE06": "+2", "DD-PBE0": "+2"}, "its_mean_energy_of_solution_eV": {"from_its_crystal": {"r²SCAN": -0.1, "r²SCAN+rVV10": -0.38, "PBEsol": -0.17}, "from_the_free_atom": {"r²SCAN": -3.23, "r²SCAN+rVV10": -3.77, "PBEsol": -3.73, "HSE06": -2.91, "DD-PBE0": -2.93}}, "references'_moments_μB": {"the_free_atom": 2.0}, "mean_charge_levels_over_the_valence_edge_eV": {"r²SCAN": {"+2/0": 3.82}, "r²SCAN+rVV10": {"+4/+2": 1.05, "+2/0": 3.83}, "PBEsol": {"+4/+2": 0.88, "+2/0": 3.41}, "HSE06": {"+4/+2": 1.97, "+2/0": 4.48}, "DD-PBE0": {"+4/+2": 2.22, "+2/0": 4.76}}, "methods_agree_on": {"the_stablest_charge": true, "the_sign_from_its_crystal": true, "the_sign_from_the_free_atom": true}, "by_charge": {"0": {"mean_from_its_crystal_eV": {"r²SCAN": 3.14, "r²SCAN+rVV10": 2.88, "PBEsol": 2.76}, "mean_from_the_free_atom_eV": {"r²SCAN": 0.01, "r²SCAN+rVV10": -0.51, "PBEsol": -0.81, "HSE06": 0.41, "DD-PBE0": 0.39}, "r²SCAN_lowest_sites": {"cell 2": {"film's_bonds_changed": {"broken": {"Sc–O": 11}, "made": {"Sc–O": 13}}, "neighbours_Å": "O 2.08, O 2.26, O 2.37, Sc 2.82, Sc 2.91, Sc 2.91, Sc 3.04", "guest's_Bader_charge_e": 0.31, "cell's_moment_μB": 0, "highest_filled_level": {"over_the_film's_valence_edge_eV": 2.42, "share_on_the_guest": 0.34}}}}, "+2": {"mean_from_its_crystal_eV": {"r²SCAN": -0.1, "r²SCAN+rVV10": -0.38, "PBEsol": -0.17}, "mean_from_the_free_atom_eV": {"r²SCAN": -3.23, "r²SCAN+rVV10": -3.77, "PBEsol": -3.73, "HSE06": -2.91, "DD-PBE0": -2.93}, "r²SCAN_lowest_sites": {"cell 2": {"charge_correction_in_that_eV": 0.2, "film's_bonds_changed": {"broken": {"Sc–O": 30}, "made": {"Sc–O": 36}}, "neighbours_Å": "O 2.10, O 2.11, O 2.12", "guest's_Bader_charge_e": 1.33, "cell's_moment_μB": 0, "highest_filled_level": {"over_the_film's_valence_edge_eV": 0.57, "share_on_the_guest": 0.39}, "atoms_within_3.6_Å_of_the_guest_xyz": "O -1.70 0.55 1.11; O -0.54 -1.57 -1.31; O -0.93 1.42 -1.26; Sc 1.39 -2.64 -0.74; O 0.14 -2.94 0.99; O 0.02 -0.71 3.23; Sc 0.42 2.91 -1.54; O 3.28 0.31 0.49; Sc -2.15 2.52 0.35; O 2.40 -0.91 -2.15; Sc -0.38 1.25 3.13; Sc -2.36 0.47 -2.45; O 1.82 3.05 0.02"}}}, "+3": {"mean_from_its_crystal_eV": {"r²SCAN+rVV10": 0.99, "PBEsol": 1.25}, "mean_from_the_free_atom_eV": {"r²SCAN+rVV10": -2.4, "PBEsol": -2.32, "HSE06": -1.58, "DD-PBE0": -1.59}, "r²SCAN_lowest_sites": {"cell 2": {"charge_correction_in_that_eV": 0.57, "film's_bonds_changed": {"broken": {"Sc–O": 31}, "made": {"Sc–O": 36}}, "neighbours_Å": "O 1.99, O 2.01, O 2.04", "guest's_Bader_charge_e": 1.79, "cell's_moment_μB": 1.0, "guest's_Hirshfeld_moment_μB": 0.44, "highest_filled_level": {"over_the_film's_valence_edge_eV": 0.05, "share_on_the_guest": 0.35}, "lowest_empty_level": {"over_the_film's_valence_edge_eV": 1.17, "share_on_the_guest": 0.42}}}}}, "charges_with_no_value": {"+1": "In r²SCAN an electron lies in the film, away from the guest, in most or all of the cells."}, "run_times": ["the guest's starting places, by geometry alone: 5 s on 4 vCPUs (AMD EPYC 9755).", "relaxations with a learned potential, and not DFT, 10 runs (106 atoms): 3 to 20 s each on one shared H100.", "relaxations at each charge, in r²SCAN at the searches' cutoff, in our DFT code (106 atoms): 96 s on one H100.", "relaxations at each charge, in r²SCAN at the searches' cutoff, in our DFT code, 6 runs (106 atoms): 268 to 1,175 s each on 4 vCPUs (AMD EPYC 9755).", "single points in r²SCAN, then r²SCAN+rVV10, then PBEsol, with the search for lower states, in our DFT code, 6 runs (105 to 106 atoms): 104 to 544 s each on 8 vCPUs (AMD EPYC, AMD EPYC 9755).", "single points in HSE06, then DD-PBE0, with the search for lower states, in our DFT code (105 atoms): 17 s on one H200.", "relaxations of the film with the guest taken out, in r²SCAN at the searches' cutoff, in our DFT code (105 atoms): 428 s on 4 vCPUs (AMD EPYC 9755).", "single points in r²SCAN, with the search for lower states, in our DFT code (105 atoms): 396 s on 8 vCPUs (AMD EPYC 9755).", "single points in HSE06, then DD-PBE0, with the search for lower states, in our DFT code, 5 runs (106 atoms): 18 to 47 s each on one H100.", "the free atom in r²SCAN, in our DFT code (1 atoms): 185 s on 8 vCPUs (AMD EPYC).", "the free atom in r²SCAN+rVV10, in our DFT code (1 atoms): 380 s on 8 vCPUs (AMD EPYC).", "the free atom in PBEsol, in our DFT code (1 atoms): 100 s on 8 vCPUs (AMD EPYC).", "the free atom in HSE06, in our DFT code (1 atoms): 107 s on 8 vCPUs (AMD EPYC).", "the free atom in DD-PBE0, in our DFT code (1 atoms): 369 s on 8 vCPUs (Intel Xeon).", "the guest's own crystal, relaxed in r²SCAN, in our DFT code (4 atoms): 27 s on 8 vCPUs (AMD EPYC).", "the guest's own crystal, relaxed in r²SCAN+rVV10, in our DFT code (4 atoms): 42 s on 8 vCPUs (AMD EPYC).", "the guest's own crystal, relaxed in PBEsol, in our DFT code (4 atoms): 17 s on 8 vCPUs (AMD EPYC)."]}